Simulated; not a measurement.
{"formula": "SrIrZnSn2", "space_group": "P4/nmm", "property": "electric field gradients and quadrupole couplings", "method": {"name": "r²SCAN", "program": "dft", "known_error": "These runs use's own PAW data, which differ from the ground state's."}, "notes": ["The gradients are for atoms at rest. Vzz is the tensor's principal value of largest size. A coupling is the size of eQVzz/h, for the isotope's tabulated quadrupole moment Q (Stone, IAEA, INDC(NDS)-0833, 2021). A site's number counts its element's sites in the structure's order.", "Spin–orbit coupling is left out, which can move the gradients at and beside Ir and Sn. In our tests it moved some heavy elements' by next to nothing, and Bi's in Bi₂Se₃ by over half."], "caution": "Some of these results are doubtful; see the notes after them.", "structure": {"origin_choice": 2, "cell": {"a": 4.596, "c": 11.061}, "sites": [["Sr", "2c", 0.25, 0.25, 0.2524], ["Ir", "2c", 0.25, 0.25, 0.6219], ["Zn", "2a", 0.75, 0.25, 0], ["Sn", "2b", 0.75, 0.25, 0.5], ["Sn", "2c", 0.25, 0.25, 0.8579]], "relaxed_in": "r²SCAN", "starting_structure": "a calculated one from the Open Quantum Materials Database"}, "values": {"sites": {"Sr": {"Vzz_1e21_V_per_m2": 4.5, "asymmetry": 0.0, "isotope": "87Sr", "quadrupole_coupling_size_MHz": 33.2, "highest_NQR_line_MHz": 5.53}, "Ir": {"Vzz_1e21_V_per_m2": -5.87, "asymmetry": 0.0, "Vzz_axis": "along c (towards a neighbouring Sn)", "isotope": "191Ir", "quadrupole_coupling_size_MHz": 116, "highest_NQR_line_MHz": 58.0}, "Zn": {"Vzz_1e21_V_per_m2": -2.77, "asymmetry": 0.0, "isotope": "67Zn", "quadrupole_coupling_size_MHz": 8.16, "highest_NQR_line_MHz": 2.45}, "Sn1": {"Vzz_1e21_V_per_m2": -3.68, "asymmetry": 0.0}, "Sn2": {"Vzz_1e21_V_per_m2": -4.18, "asymmetry": 0.0}}}, "ground_state": {"method": "r²SCAN", "program": "dft", "energy_above_hull_meV_per_atom": 33, "magnetic_order": "none"}, "notes_on_the_results": {"notes": ["By Löwdin's projections in the DFT code, Ir's d orbitals hold 8.28 electrons, and dxy + dx²−y² − (dxz + dyz)/2 − dz² is −0.01, with z along the axis of Vzz. These counts move charge from anions to cations, so they compare only between sites with like neighbours, and to about 0.03 electron. A positive imbalance makes Vzz more positive, but uneven p orbitals, which aren't counted, often outweigh it.", "The gradient at Ir is less sure than the known error says.", "At Sr, Zn, Sn1 and Sn2, a coarser mesh of k-points may change the gradient by up to a quarter, or by 0.04 × 10²¹ V/m² where it is small."]}, "run_times": {"this_property": ["r²SCAN single point with electric field gradients (10 atoms, 1,620 k-points): 54 s on 4 vCPUs (Intel Xeon).", "r²SCAN single point with electric field gradients on a coarser k-mesh as a check (10 atoms, 784 k-points): 43 s on 4 vCPUs (Intel Xeon).", "r²SCAN single point (10 atoms, 384 k-points): 27 s on 4 vCPUs (AMD EPYC).", "Together these used 8.3 vCPU-minutes."]}}